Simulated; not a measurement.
{"material": "Hf₅Sn₃ on Ge(001)", "family": "metallic compounds on silicon and germanium", "design": {"semiconductor": "Ge", "face": "(001)", "contact": "Hf5Sn3"}, "name": "Hf₅Sn₃ on Ge(001)", "semiconductor": "Ge", "semiconductor_face": "(001)", "contact": "Hf5Sn3", "contact_structure": "relaxed from COD 1523285", "contact_space_group": "P6_3/mcm", "spin": "none, so any magnetic order is left out", "terminating_element": null, "segregated_element": null, "method": "Periodic cells of alternating semiconductor and contact, each with two interfaces and its own orientation of the contact, which takes the strain. The learned potential PET-MAD chose each cell's endings and arrangement. Our DFT code then relaxed all but the semiconductor's middle in r²SCAN (PAW, 480 eV). A barrier joins r²SCAN's Fermi level to the bulk's HSE06 band edges through the electrostatic potential in that middle, with spin–orbit coupling in the valence edge. It and the interface energy are means of the cell's two interfaces. The interface energy is against the bulk semiconductor and the strained contact, whose strain energy is the learned potential's, at the chemical potentials given, which are in the middle of any range that is left free, and against the pure element for any added atoms. That with no reservoir has each cell at the potentials that favour it least, of those that the two crystals allow. A relaxation has settled once its forces are under 0.12 eV/Å and the next step promises under 0.03 eV, or once they are under 0.35 eV/Å and two steps have gained under 0.03 eV.", "check_against_measurements": {"summary": "This method failed its comparison with measurements on such contacts. Against published barriers of 12 compound contacts on Si and Ge, half of them sputtered nitrides and most with one reading, it was 0.30 eV off (root mean square). The difference between two contacts was 0.36 eV off, which is worse than the 0.26 eV of predicting none, and had the right sign in only 7 of 18 pairs that differ by 0.2 eV or more. Three of the nitrides, including the worst miss, had an amorphous layer at the interface, which the calculation lacks, but it fails without them too. SiGe and interface energies are unchecked. So these values are this method's, and aren't known to be a real contact's.", "properties": {}}, "known_limit": "In the comparison with measurements, six of the seven contacts on Ge whose electron barriers were calculated under 0.35 eV measure 0.49 to 0.60 eV. So a low calculated electron barrier on Ge, or a high one for holes, is probably not a real contact's.", "notes": ["every interface is clean and at 0 K; the search lets the outer 3 to 4 Å of each crystal mix, which for a reactive metal can take up most or all of the contact, as that may be only 11 Å thick", "the search is short and can miss the lowest arrangement, and the barriers have no image lowering or band bending", "the k-mesh is shifted to leave out the zone's centre, so states at a band's very edge aren't sampled; a negative barrier means that the Fermi level lies in the band, and its size is rough", "VASP supplied the band edges' small steps from the k-mesh to the true extrema, and the spin–orbit shift"], "caution": "Some of these results are doubtful; see the notes after them.", "electron_barrier_eV": 0.61, "hole_barrier_eV": 0.04, "hse06_band_gap_eV": 0.65, "interface_energy_J_per_m2": 0.21, "interface_energy_with_no_reservoir_J_per_m2": 0.39, "values_are": "means over the cells", "cells_without_a_result": 0, "barrier_standard_error_eV": 0.1, "barrier_standard_error_is": "from the 0.14 eV by which such a contact's cells usually scatter", "chemical_potentials_against_the_elements_eV": {"Ge": 0.0, "Hf": -0.38, "Sn": -0.64}, "cells": [{"contact_face": "(10-10)", "contact_strains_percent": [5.5, -4.5], "area_angstrom2": 96.6, "formula": "Ge102Hf47Sn23", "electron_barrier_eV": 0.6, "hole_barrier_eV": 0.05, "interface_energy_J_per_m2": 0.06, "k_mesh": [4, 2, 1], "largest_force_eV_per_angstrom": 0.078, "relaxation_settled": true, "thickest_mixed_layer_angstrom": 2.1, "contact_atoms": 70, "contact_atoms_over_3.6_angstrom_from_the_semiconductors": 40, "structure_from_the_learned_potential": {"lattice_angstrom": [[8.027, 0.0, 0.0], [0.0, 12.04, 0.0], [1.647, 2.78, 39.761]], "species": ["Sn", "Sn", "Sn", "Sn", "Hf", "Hf", "Hf", "Hf", "Hf", "Hf", "Hf", "Hf", "Hf", "Ge", "Ge", "Ge", "Hf", "Hf", "Sn", "Hf", "Ge", "Ge", "Ge", "Hf", "Ge", "Ge", "Ge", "Ge", "Ge", "Ge", "Ge", "Ge", "Ge", "Ge", "Ge", "Ge", "Ge", "Ge", "Ge", "Ge", "Ge", "Ge", "Ge", "Ge", "Ge", "Ge", "Ge", "Ge", "Ge", "Ge", "Ge", "Ge", "Ge", "Ge", "Ge", "Ge", "Ge", "Ge", "Ge", "Ge", "Ge", "Ge", "Ge", "Ge", "Ge", "Ge", "Ge", "Ge", "Ge", "Ge", "Ge", "Ge", "Ge", "Ge", "Ge", "Ge", "Ge", "Ge", "Ge", "Ge", "Ge", "Ge", "Ge", "Ge", "Ge", "Ge", "Ge", "Ge", "Ge", "Ge", "Ge", "Ge", "Ge", "Ge", "Ge", "Ge", "Ge", "Ge", "Ge", "Ge", "Ge", "Ge", "Ge", "Ge", "Ge", "Ge", "Ge", "Ge", "Ge", "Ge", "Ge", "Ge", "Ge", "Ge", "Hf", "Hf", "Ge", "Ge", "Ge", "Hf", "Ge", "Sn", "Sn", "Hf", "Hf", "Hf", "Ge", "Ge", "Hf", "Hf", "Hf", "Hf", "Hf", "Hf", "Hf", "Hf", "Sn", "Sn", "Sn", "Sn", "Sn", "Sn", "Sn", "Sn", "Hf", "Hf", "Hf", "Hf", "Hf", "Hf", "Hf", "Hf", "Sn", "Sn", "Hf", "Hf", "Sn", "Sn", "Hf", "Hf", "Hf", "Hf", "Hf", "Hf", "Hf", "Hf", "Hf", "Hf", "Sn", "Sn", "Sn", "Sn"], "cartesian_positions_angstrom": [[6.328, 6.338, -15.449], [1.532, 9.378, -15.399], [1.455, 3.357, -15.298], [6.395, 12.409, -15.292], [3.965, 10.853, -14.793], [3.925, 1.875, -14.742], [3.883, 4.88, -14.758], [3.931, 7.847, -14.678], [6.908, 9.273, -14.44], [6.824, 3.427, -14.273], [0.902, 6.422, -14.306], [0.998, 0.377, -14.138], [5.906, 6.162, -12.623], [4.802, 3.409, -12.546], [3.179, 12.266, -12.599], [2.899, 6.345, -12.505], [2.09, 3.47, -12.415], [1.958, 9.362, -12.518], [4.993, 9.292, -12.294], [5.878, 0.521, -12.408], [7.702, 10.618, -12.245], [7.844, 2.243, -12.101], [7.965, 7.749, -12.055], [1.157, 0.271, -10.945], [5.392, 2.002, -10.037], [2.932, 6.059, -9.964], [5.478, 6.015, -9.942], [2.886, 2.145, -9.946], [2.639, 10.049, -9.874], [5.148, 9.993, -9.735], [5.963, 0.024, -8.61], [5.962, 3.996, -8.609], [2.094, 8.016, -8.595], [2.153, 4.076, -8.613], [5.886, 7.969, -8.505], [2.131, 0.074, -8.425], [8.058, 4.021, -7.275], [8.018, 8.01, -7.249], [8.008, 12.035, -7.171], [4.099, 0.033, -6.996], [4.055, 4.041, -7.049], [3.974, 8.014, -6.993], [4.016, 2.048, -5.638], [4.016, 6.015, -5.623], [4.01, 10.035, -5.636], [0.001, 2.035, -5.746], [0.0, 6.013, -5.756], [0.004, 10.001, -5.739], [6.02, 10.033, -4.257], [6.02, 2.007, -4.257], [6.02, 6.02, -4.257], [2.007, 10.033, -4.257], [2.007, 2.007, -4.257], [2.007, 6.02, -4.257], [6.02, 12.04, -2.838], [6.02, 4.013, -2.838], [6.02, 8.027, -2.838], [2.007, 12.04, -2.838], [2.007, 4.013, -2.838], [2.007, 8.027, -2.838], [0.0, 8.027, -1.419], [0.0, 0.0, -1.419], [0.0, 4.013, -1.419], [4.013, 8.027, -1.419], [4.013, 0.0, -1.419], [4.013, 4.013, -1.419], [0.0, 10.033, 0.0], [0.0, 2.007, 0.0], [0.0, 6.02, 0.0], [4.013, 10.033, 0.0], [4.013, 2.007, 0.0], [4.013, 6.02, 0.0], [2.007, 6.02, 1.419], [2.007, 10.033, 1.419], [2.007, 2.007, 1.419], [6.02, 6.02, 1.419], [6.02, 10.033, 1.419], [6.02, 2.007, 1.419], [2.007, 8.027, 2.838], [2.007, 12.04, 2.838], [2.007, 4.013, 2.838], [6.02, 8.027, 2.838], [6.02, 12.04, 2.838], [6.02, 4.013, 2.838], [4.013, 4.013, 4.257], [4.013, 8.027, 4.257], [4.013, 0.0, 4.257], [8.027, 4.013, 4.257], [8.027, 8.027, 4.257], [8.027, 0.0, 4.257], [4.054, 6.02, 5.643], [3.988, 10.031, 5.713], [3.997, 2.003, 5.755], [8.09, 6.02, 5.598], [7.997, 10.024, 5.69], [8.014, 2.019, 5.72], [6.112, 6.025, 6.958], [2.04, 6.028, 7.039], [6.001, 10.094, 7.15], [1.958, 10.081, 7.15], [6.027, 2.013, 7.217], [1.964, 1.914, 7.217], [6.134, 7.956, 8.434], [1.948, 7.988, 8.52], [1.958, 4.08, 8.52], [6.12, 4.15, 8.516], [6.168, 0.003, 8.709], [1.528, 11.964, 8.756], [4.168, 7.371, 9.768], [4.165, 4.889, 9.82], [3.794, 0.25, 9.911], [7.991, 7.448, 10.063], [8.012, 4.651, 10.104], [5.593, 10.392, 10.751], [2.858, 9.447, 10.82], [2.75, 2.967, 10.949], [1.557, 7.595, 12.374], [1.34, 10.822, 12.402], [1.344, 1.395, 12.425], [3.74, 6.227, 12.423], [1.584, 4.799, 12.464], [6.528, 6.125, 12.459], [6.53, 0.232, 12.551], [7.44, 9.066, 12.549], [7.521, 3.237, 12.588], [3.64, 0.081, 12.672], [4.813, 2.994, 12.708], [4.705, 9.134, 12.846], [2.68, 3.076, 14.37], [2.594, 9.184, 14.415], [0.49, 6.183, 14.514], [0.481, 0.062, 14.641], [5.588, 4.607, 14.934], [5.579, 7.628, 14.954], [5.579, 10.65, 15.033], [5.577, 1.609, 15.039], [3.159, 6.109, 15.451], [8.046, 3.123, 15.477], [8.0, 9.127, 15.503], [3.148, 0.116, 15.557], [4.017, 3.128, 17.074], [4.012, 9.123, 17.065], [7.07, 0.105, 17.156], [7.081, 6.131, 17.081], [1.547, 4.635, 17.5], [1.536, 10.642, 17.515], [1.532, 1.623, 17.52], [1.553, 7.618, 17.49], [6.618, 3.152, 18.142], [6.598, 9.11, 18.166], [4.489, 0.098, 18.211], [4.496, 6.115, 18.153], [0.778, 3.135, 19.972], [0.787, 9.127, 19.946], [3.79, 3.141, 19.994], [3.772, 9.155, 19.97], [2.265, 0.128, 19.964], [2.298, 6.12, 19.955], [7.32, 0.13, 19.999], [7.316, 6.107, 19.973], [6.613, 3.137, 21.808], [6.58, 9.116, 21.694], [4.505, 0.164, 21.697], [4.487, 6.116, 21.784], [1.522, 1.624, 22.42], [1.567, 7.632, 22.377], [1.547, 4.637, 22.425], [1.534, 10.658, 22.389], [7.056, 0.074, 22.846], [7.084, 6.154, 22.87], [4.016, 3.117, 22.917], [4.026, 9.188, 22.878]]}, "structure_relaxed_in_r2scan": {"lattice_angstrom": [[8.027, 0.0, 0.0], [0.0, 12.04, 0.0], [1.62, 2.818, 39.769]], "species": ["Sn", "Sn", "Sn", "Sn", "Hf", "Hf", "Hf", "Hf", "Hf", "Hf", "Hf", "Hf", "Hf", "Ge", "Ge", "Ge", "Hf", "Hf", "Sn", "Hf", "Ge", "Ge", "Ge", "Hf", "Ge", "Ge", "Ge", "Ge", "Ge", "Ge", "Ge", "Ge", "Ge", "Ge", "Ge", "Ge", "Ge", "Ge", "Ge", "Ge", "Ge", "Ge", "Ge", "Ge", "Ge", "Ge", "Ge", "Ge", "Ge", "Ge", "Ge", "Ge", "Ge", "Ge", "Ge", "Ge", "Ge", "Ge", "Ge", "Ge", "Ge", "Ge", "Ge", "Ge", "Ge", "Ge", "Ge", "Ge", "Ge", "Ge", "Ge", "Ge", "Ge", "Ge", "Ge", "Ge", "Ge", "Ge", "Ge", "Ge", "Ge", "Ge", "Ge", "Ge", "Ge", "Ge", "Ge", "Ge", "Ge", "Ge", "Ge", "Ge", "Ge", "Ge", "Ge", "Ge", "Ge", "Ge", "Ge", "Ge", "Ge", "Ge", "Ge", "Ge", "Ge", "Ge", "Ge", "Ge", "Ge", "Ge", "Ge", "Ge", "Ge", "Ge", "Hf", "Hf", "Ge", "Ge", "Ge", "Hf", "Ge", "Sn", "Sn", "Hf", "Hf", "Hf", "Ge", "Ge", "Hf", "Hf", "Hf", "Hf", "Hf", "Hf", "Hf", "Hf", "Sn", "Sn", "Sn", "Sn", "Sn", "Sn", "Sn", "Sn", "Hf", "Hf", "Hf", "Hf", "Hf", "Hf", "Hf", "Hf", "Sn", "Sn", "Hf", "Hf", "Sn", "Sn", "Hf", "Hf", "Hf", "Hf", "Hf", "Hf", "Hf", "Hf", "Hf", "Hf", "Sn", "Sn", "Sn", "Sn"], "cartesian_positions_angstrom": [[6.324, 6.331, -15.431], [1.53, 9.36, -15.388], [1.468, 3.302, -15.302], [6.4, 12.355, -15.279], [3.961, 10.821, -14.749], [3.938, 1.836, -14.712], [3.886, 4.856, -14.721], [3.921, 7.825, -14.624], [6.917, 9.237, -14.419], [6.867, 3.454, -14.248], [0.906, 6.41, -14.318], [1.0, 0.311, -14.114], [5.889, 6.148, -12.584], [4.834, 3.323, -12.502], [3.175, 12.333, -12.54], [2.889, 6.284, -12.491], [2.099, 3.394, -12.418], [1.972, 9.351, -12.504], [4.99, 9.325, -12.294], [5.893, 0.453, -12.378], [7.701, 10.54, -12.184], [7.832, 2.195, -12.106], [7.956, 7.736, -12.035], [1.105, 0.246, -10.904], [5.331, 2.016, -10.03], [2.937, 6.071, -9.943], [5.468, 6.023, -9.906], [2.842, 2.15, -9.932], [2.644, 10.074, -9.848], [5.15, 10.017, -9.725], [5.971, 0.05, -8.62], [5.955, 3.983, -8.613], [2.09, 8.029, -8.584], [2.12, 4.084, -8.599], [5.893, 7.986, -8.499], [2.152, 0.084, -8.4], [8.035, 4.031, -7.249], [8.018, 8.015, -7.227], [8.012, 12.048, -7.165], [4.116, 0.026, -6.983], [4.048, 4.035, -7.062], [3.978, 8.011, -6.995], [4.014, 2.05, -5.637], [4.015, 6.007, -5.627], [4.008, 10.026, -5.633], [0.003, 2.041, -5.74], [-0.005, 6.017, -5.745], [0.009, 10.008, -5.736], [6.02, 10.033, -4.257], [6.02, 2.007, -4.257], [6.02, 6.02, -4.257], [2.007, 10.033, -4.257], [2.007, 2.007, -4.257], [2.007, 6.02, -4.257], [6.02, 12.04, -2.838], [6.02, 4.013, -2.838], [6.02, 8.027, -2.838], [2.007, 12.04, -2.838], [2.007, 4.013, -2.838], [2.007, 8.027, -2.838], [0.0, 8.027, -1.419], [0.0, 0.0, -1.419], [0.0, 4.013, -1.419], [4.013, 8.027, -1.419], [4.013, 0.0, -1.419], [4.013, 4.013, -1.419], [0.0, 10.033, 0.0], [0.0, 2.007, 0.0], [0.0, 6.02, 0.0], [4.013, 10.033, 0.0], [4.013, 2.007, 0.0], [4.013, 6.02, 0.0], [2.007, 6.02, 1.419], [2.007, 10.033, 1.419], [2.007, 2.007, 1.419], [6.02, 6.02, 1.419], [6.02, 10.033, 1.419], [6.02, 2.007, 1.419], [2.007, 8.027, 2.838], [2.007, 12.04, 2.838], [2.007, 4.013, 2.838], [6.02, 8.027, 2.838], [6.02, 12.04, 2.838], [6.02, 4.013, 2.838], [4.013, 4.013, 4.257], [4.013, 8.027, 4.257], [4.013, 0.0, 4.257], [8.027, 4.013, 4.257], [8.027, 8.027, 4.257], [8.027, 0.0, 4.257], [4.064, 6.02, 5.623], [4.007, 10.033, 5.712], [3.988, 1.997, 5.758], [8.094, 6.014, 5.597], [8.005, 10.018, 5.679], [8.018, 2.022, 5.731], [6.107, 6.018, 6.952], [2.06, 6.014, 7.024], [6.029, 10.136, 7.144], [1.969, 10.102, 7.135], [6.017, 1.998, 7.204], [1.973, 1.883, 7.25], [6.128, 7.977, 8.386], [1.948, 7.98, 8.466], [1.982, 4.087, 8.52], [6.099, 4.136, 8.492], [6.348, 0.022, 8.724], [1.459, 11.911, 8.823], [4.156, 7.398, 9.727], [4.175, 4.928, 9.858], [3.828, 0.28, 9.923], [8.001, 7.377, 9.991], [8.0, 4.667, 10.087], [5.607, 10.439, 10.69], [2.896, 9.587, 10.705], [2.788, 2.912, 10.912], [1.499, 7.686, 12.293], [1.362, 10.832, 12.393], [1.345, 1.388, 12.417], [3.715, 6.373, 12.417], [1.625, 4.807, 12.421], [6.519, 6.123, 12.434], [6.526, 0.231, 12.588], [7.4, 9.15, 12.639], [7.554, 3.266, 12.623], [3.672, 0.092, 12.721], [4.806, 3.042, 12.715], [4.64, 9.206, 12.844], [2.665, 3.052, 14.358], [2.554, 9.226, 14.47], [0.493, 6.205, 14.458], [0.492, 0.058, 14.639], [5.577, 4.612, 14.902], [5.551, 7.643, 14.906], [5.555, 10.666, 15.032], [5.584, 1.62, 15.038], [3.136, 6.107, 15.465], [8.045, 3.147, 15.506], [7.966, 9.142, 15.553], [3.142, 0.144, 15.6], [3.998, 3.13, 17.073], [4.002, 9.118, 17.074], [7.07, 0.113, 17.159], [7.068, 6.129, 17.066], [1.542, 4.649, 17.533], [1.536, 10.645, 17.552], [1.514, 1.637, 17.545], [1.534, 7.625, 17.51], [6.615, 3.138, 18.124], [6.586, 9.131, 18.187], [4.49, 0.121, 18.226], [4.478, 6.107, 18.159], [0.742, 3.142, 19.982], [0.765, 9.136, 19.967], [3.727, 3.171, 20.0], [3.725, 9.184, 19.984], [2.275, 0.142, 19.978], [2.3, 6.146, 19.974], [7.35, 0.107, 20.018], [7.35, 6.134, 19.985], [6.604, 3.132, 21.837], [6.572, 9.073, 21.719], [4.479, 0.2, 21.74], [4.477, 6.157, 21.802], [1.498, 1.633, 22.429], [1.538, 7.633, 22.41], [1.508, 4.643, 22.42], [1.531, 10.664, 22.391], [7.034, 0.07, 22.876], [7.064, 6.139, 22.902], [3.992, 3.146, 22.934], [4.018, 9.187, 22.897]]}}, {"contact_face": "(10-10)", "contact_strains_percent": [1.3, -0.5], "area_angstrom2": 96.6, "formula": "Ge97Hf46Sn26", "electron_barrier_eV": 0.62, "hole_barrier_eV": 0.03, "interface_energy_J_per_m2": 0.36, "depth_of_the_deepest_atom_whose_bonding_differs_from_the_bulks_angstrom": 4.4, "k_mesh": [6, 2, 1], "largest_force_eV_per_angstrom": 0.079, "relaxation_settled": true, "thickest_mixed_layer_angstrom": 2.1, "contact_atoms": 72, "contact_atoms_over_3.6_angstrom_from_the_semiconductors": 46, "structure_from_the_learned_potential": {"lattice_angstrom": [[4.013, 4.013, 0.0], [-12.04, 12.04, 0.0], [7.276, -4.899, 38.432]], "species": ["Sn", "Sn", "Sn", "Sn", "Hf", "Hf", "Hf", "Hf", "Hf", "Hf", "Hf", "Hf", "Ge", "Ge", "Hf", "Hf", "Hf", "Hf", "Sn", "Sn", "Ge", "Ge", "Ge", "Ge", "Ge", "Ge", "Ge", "Ge", "Ge", "Ge", "Ge", "Ge", "Ge", "Ge", "Ge", "Ge", "Ge", "Ge", "Ge", "Ge", "Ge", "Ge", "Ge", "Ge", "Ge", "Ge", "Ge", "Ge", "Ge", "Ge", "Ge", "Ge", "Ge", "Ge", "Ge", "Ge", "Ge", "Ge", "Ge", "Ge", "Ge", "Ge", "Ge", "Ge", "Ge", "Ge", "Ge", "Ge", "Ge", "Ge", "Ge", "Ge", "Ge", "Ge", "Ge", "Ge", "Ge", "Ge", "Ge", "Ge", "Ge", "Ge", "Ge", "Ge", "Ge", "Ge", "Ge", "Ge", "Ge", "Ge", "Ge", "Ge", "Ge", "Ge", "Ge", "Ge", "Ge", "Ge", "Ge", "Ge", "Ge", "Ge", "Ge", "Ge", "Ge", "Ge", "Ge", "Ge", "Ge", "Ge", "Ge", "Hf", "Hf", "Ge", "Ge", "Hf", "Sn", "Sn", "Hf", "Hf", "Ge", "Ge", "Hf", "Sn", "Sn", "Hf", "Hf", "Hf", "Hf", "Hf", "Hf", "Hf", "Hf", "Sn", "Sn", "Sn", "Sn", "Sn", "Sn", "Sn", "Sn", "Hf", "Hf", "Hf", "Hf", "Hf", "Hf", "Hf", "Hf", "Hf", "Hf", "Hf", "Hf", "Sn", "Sn", "Sn", "Sn", "Hf", "Hf", "Hf", "Hf", "Hf", "Hf", "Hf", "Hf", "Sn", "Sn", "Sn", "Sn"], "cartesian_positions_angstrom": [[-7.65, 12.514, -15.368], [-1.605, 6.569, -15.381], [-6.038, 6.911, -15.297], [0.026, 0.905, -15.247], [1.215, 5.745, -14.791], [-0.797, 3.733, -14.77], [-4.841, 11.711, -14.755], [-6.853, 9.712, -14.732], [-9.54, 14.506, -14.245], [-10.094, 10.919, -14.211], [-4.03, 5.027, -14.203], [-3.622, 8.506, -14.177], [-5.186, 10.085, -12.536], [-8.506, 9.312, -12.532], [-1.288, 6.233, -12.568], [-7.256, 12.117, -12.559], [-6.436, 7.392, -12.42], [-0.329, 1.308, -12.354], [-2.491, 3.4, -12.322], [0.866, 4.125, -12.317], [-9.801, 12.812, -12.055], [-1.808, 8.802, -12.084], [-7.904, 14.775, -11.89], [-3.856, 6.77, -11.885], [-6.092, 13.399, -10.511], [-8.636, 11.283, -10.335], [-5.282, 9.886, -10.016], [-1.895, 6.062, -10.028], [1.179, 2.131, -9.969], [-1.538, 2.08, -9.961], [-2.724, 9.902, -9.915], [-6.019, 7.926, -8.634], [1.92, 4.086, -8.615], [-5.98, 11.879, -8.579], [-2.012, 4.077, -8.563], [-2.086, 7.967, -8.509], [-9.987, 12.312, -8.5], [3.985, 3.928, -7.197], [-8.0, 8.077, -7.148], [-0.025, 8.028, -7.144], [-0.031, 4.067, -7.091], [-4.063, 7.955, -7.086], [-7.994, 12.091, -7.073], [-8.03, 10.052, -5.682], [-8.004, 14.063, -5.65], [-4.019, 5.982, -5.664], [-4.016, 10.04, -5.717], [-0.004, 1.975, -5.737], [-0.004, 6.053, -5.669], [-2.007, 10.033, -4.257], [-6.02, 10.033, -4.257], [2.007, 6.02, -4.257], [-2.007, 6.02, -4.257], [-6.02, 14.047, -4.257], [2.007, 2.007, -4.257], [-6.02, 8.027, -2.838], [-6.02, 12.04, -2.838], [-2.007, 4.013, -2.838], [-2.007, 8.027, -2.838], [-10.033, 12.04, -2.838], [2.007, 4.013, -2.838], [0.0, 8.027, -1.419], [-4.013, 8.027, -1.419], [4.013, 4.013, -1.419], [0.0, 4.013, -1.419], [-4.013, 12.04, -1.419], [-8.027, 12.04, -1.419], [-4.013, 6.02, 0.0], [-4.013, 10.033, 0.0], [0.0, 2.007, 0.0], [0.0, 6.02, 0.0], [-8.027, 10.033, 0.0], [-8.027, 14.047, 0.0], [2.007, 6.02, 1.419], [-2.007, 6.02, 1.419], [-6.02, 14.047, 1.419], [2.007, 2.007, 1.419], [-2.007, 10.033, 1.419], [-6.02, 10.033, 1.419], [-2.007, 4.013, 2.838], [-2.007, 8.027, 2.838], [-10.033, 12.04, 2.838], [2.007, 4.013, 2.838], [-6.02, 8.027, 2.838], [-6.02, 12.04, 2.838], [4.013, 4.013, 4.257], [0.0, 4.013, 4.257], [-4.013, 12.04, 4.257], [-8.027, 12.04, 4.257], [0.0, 8.027, 4.257], [-4.013, 8.027, 4.257], [0.012, 1.969, 5.739], [0.095, 5.98, 5.66], [-8.019, 9.981, 5.748], [-8.035, 14.072, 5.69], [-3.978, 6.046, 5.626], [-4.058, 10.088, 5.724], [-1.917, 6.146, 6.99], [-5.939, 6.26, 7.079], [-10.018, 13.906, 7.154], [-6.068, 13.942, 7.173], [2.025, 5.726, 7.214], [-6.041, 10.108, 7.348], [-0.984, 8.105, 8.276], [-9.424, 11.911, 8.516], [-4.93, 8.185, 8.729], [1.774, 3.718, 8.792], [-6.792, 12.129, 8.81], [-0.493, 4.825, 9.064], [-2.63, 3.285, 9.006], [-7.53, 8.601, 9.358], [-2.894, 6.17, 9.516], [-2.557, 9.781, 9.656], [-10.511, 12.026, 10.844], [-8.562, 13.961, 11.018], [-0.118, 7.19, 11.311], [2.226, 5.356, 11.324], [-7.248, 10.518, 11.391], [-6.062, 13.381, 11.343], [0.97, 2.583, 11.36], [-4.651, 5.767, 11.513], [-2.668, 7.88, 11.553], [-5.263, 8.335, 11.535], [-1.345, 4.478, 11.609], [-4.127, 11.148, 11.603], [-8.842, 12.112, 13.211], [3.684, 3.68, 13.21], [-2.869, 6.097, 13.51], [-2.408, 9.662, 13.518], [0.466, 4.872, 13.83], [-1.559, 2.861, 13.945], [-7.67, 8.868, 13.953], [-5.688, 10.891, 13.971], [-6.465, 13.731, 14.252], [1.274, 2.052, 14.253], [-0.366, 7.631, 14.412], [-4.877, 8.109, 14.504], [-1.705, 5.018, 15.986], [-7.847, 11.07, 15.91], [-3.488, 10.72, 16.028], [2.601, 4.676, 15.885], [-2.592, 7.857, 16.36], [-8.616, 13.904, 16.275], [-4.599, 5.843, 16.359], [-10.638, 11.908, 16.267], [-5.987, 9.199, 17.141], [0.189, 3.084, 16.938], [0.741, 6.572, 17.062], [-5.413, 12.656, 16.932], [-2.11, 5.372, 18.798], [-8.108, 11.388, 18.754], [-3.071, 10.344, 18.822], [2.911, 4.38, 18.749], [-4.259, 7.518, 18.776], [1.793, 1.491, 18.721], [-0.927, 8.205, 18.779], [-6.975, 14.273, 18.724], [-5.273, 12.598, 20.406], [0.719, 6.538, 20.458], [-5.851, 9.139, 20.557], [0.152, 3.102, 20.482], [-4.59, 5.854, 21.195], [-10.614, 11.898, 21.14], [-2.59, 7.857, 21.18], [-8.609, 13.894, 21.151], [-3.406, 10.709, 21.631], [2.597, 4.663, 21.619], [-7.754, 11.066, 21.605], [-1.744, 4.986, 21.622]]}, "structure_relaxed_in_r2scan": {"lattice_angstrom": [[4.013, 4.013, 0.0], [-12.04, 12.04, 0.0], [7.368, -4.924, 38.485]], "species": ["Sn", "Sn", "Sn", "Sn", "Hf", "Hf", "Hf", "Hf", "Hf", "Hf", "Hf", "Hf", "Ge", "Ge", "Hf", "Hf", "Hf", "Hf", "Sn", "Sn", "Ge", "Ge", "Ge", "Ge", "Ge", "Ge", "Ge", "Ge", "Ge", "Ge", "Ge", "Ge", "Ge", "Ge", "Ge", "Ge", "Ge", "Ge", "Ge", "Ge", "Ge", "Ge", "Ge", "Ge", "Ge", "Ge", "Ge", "Ge", "Ge", "Ge", "Ge", "Ge", "Ge", "Ge", "Ge", "Ge", "Ge", "Ge", "Ge", "Ge", "Ge", "Ge", "Ge", "Ge", "Ge", "Ge", "Ge", "Ge", "Ge", "Ge", "Ge", "Ge", "Ge", "Ge", "Ge", "Ge", "Ge", "Ge", "Ge", "Ge", "Ge", "Ge", "Ge", "Ge", "Ge", "Ge", "Ge", "Ge", "Ge", "Ge", "Ge", "Ge", "Ge", "Ge", "Ge", "Ge", "Ge", "Ge", "Ge", "Ge", "Ge", "Ge", "Ge", "Ge", "Ge", "Ge", "Ge", "Ge", "Ge", "Ge", "Ge", "Hf", "Hf", "Ge", "Ge", "Hf", "Sn", "Sn", "Hf", "Hf", "Ge", "Ge", "Hf", "Sn", "Sn", "Hf", "Hf", "Hf", "Hf", "Hf", "Hf", "Hf", "Hf", "Sn", "Sn", "Sn", "Sn", "Sn", "Sn", "Sn", "Sn", "Hf", "Hf", "Hf", "Hf", "Hf", "Hf", "Hf", "Hf", "Hf", "Hf", "Hf", "Hf", "Sn", "Sn", "Sn", "Sn", "Hf", "Hf", "Hf", "Hf", "Hf", "Hf", "Hf", "Hf", "Sn", "Sn", "Sn", "Sn"], "cartesian_positions_angstrom": [[-7.647, 12.531, -15.384], [-1.676, 6.595, -15.395], [-6.075, 6.923, -15.304], [-0.046, 0.944, -15.254], [1.154, 5.79, -14.766], [-0.879, 3.785, -14.755], [-4.869, 11.704, -14.76], [-6.883, 9.713, -14.75], [-9.536, 14.478, -14.279], [-10.11, 10.97, -14.177], [-4.141, 5.056, -14.139], [-3.65, 8.51, -14.194], [-5.248, 10.08, -12.557], [-8.541, 9.305, -12.561], [-1.329, 6.247, -12.58], [-7.321, 12.146, -12.522], [-6.471, 7.393, -12.376], [-0.397, 1.366, -12.328], [-2.548, 3.452, -12.314], [0.894, 4.085, -12.395], [-9.855, 12.867, -12.013], [-1.913, 8.782, -12.025], [-7.904, 14.816, -11.928], [-3.888, 6.834, -11.838], [-6.124, 13.386, -10.485], [-8.65, 11.302, -10.288], [-5.255, 9.931, -9.982], [-1.854, 6.045, -10.005], [1.085, 2.136, -9.911], [-1.547, 2.06, -9.906], [-2.721, 9.912, -9.844], [-6.012, 7.952, -8.626], [1.909, 4.063, -8.581], [-5.987, 11.903, -8.539], [-2.008, 4.068, -8.523], [-2.07, 7.951, -8.47], [-10.003, 12.328, -8.475], [3.978, 3.913, -7.169], [-8.002, 8.07, -7.127], [-0.012, 8.017, -7.112], [-0.027, 4.06, -7.054], [-4.061, 7.952, -7.073], [-8.007, 12.074, -7.049], [-8.028, 10.042, -5.667], [-8.004, 14.05, -5.634], [-4.02, 5.978, -5.653], [-4.015, 10.036, -5.712], [-0.006, 1.969, -5.729], [-0.004, 6.044, -5.649], [-2.007, 10.033, -4.257], [-6.02, 10.033, -4.257], [2.007, 6.02, -4.257], [-2.007, 6.02, -4.257], [-6.02, 14.047, -4.257], [2.007, 2.007, -4.257], [-6.02, 8.027, -2.838], [-6.02, 12.04, -2.838], [-2.007, 4.013, -2.838], [-2.007, 8.027, -2.838], [-10.033, 12.04, -2.838], [2.007, 4.013, -2.838], [0.0, 8.027, -1.419], [-4.013, 8.027, -1.419], [4.013, 4.013, -1.419], [0.0, 4.013, -1.419], [-4.013, 12.04, -1.419], [-8.027, 12.04, -1.419], [-4.013, 6.02, 0.0], [-4.013, 10.033, 0.0], [0.0, 2.007, 0.0], [0.0, 6.02, 0.0], [-8.027, 10.033, 0.0], [-8.027, 14.047, 0.0], [2.007, 6.02, 1.419], [-2.007, 6.02, 1.419], [-6.02, 14.047, 1.419], [2.007, 2.007, 1.419], [-2.007, 10.033, 1.419], [-6.02, 10.033, 1.419], [-2.007, 4.013, 2.838], [-2.007, 8.027, 2.838], [-10.033, 12.04, 2.838], [2.007, 4.013, 2.838], [-6.02, 8.027, 2.838], [-6.02, 12.04, 2.838], [4.013, 4.013, 4.257], [0.0, 4.013, 4.257], [-4.013, 12.04, 4.257], [-8.027, 12.04, 4.257], [0.0, 8.027, 4.257], [-4.013, 8.027, 4.257], [-0.001, 1.978, 5.73], [0.093, 5.973, 5.647], [-8.013, 9.979, 5.742], [-8.041, 14.076, 5.69], [-4.024, 6.048, 5.616], [-4.082, 10.093, 5.703], [-1.956, 6.115, 6.923], [-5.999, 6.3, 7.053], [-10.038, 13.898, 7.143], [-6.065, 13.947, 7.158], [2.005, 5.745, 7.232], [-6.036, 10.134, 7.332], [-1.153, 8.108, 8.145], [-9.4, 11.902, 8.477], [-4.996, 8.245, 8.786], [1.726, 3.722, 8.757], [-6.788, 12.147, 8.787], [-0.568, 4.775, 8.99], [-2.875, 3.226, 9.001], [-7.648, 8.557, 9.352], [-2.887, 6.107, 9.491], [-2.51, 9.761, 9.661], [-10.425, 12.017, 10.842], [-8.499, 13.97, 10.994], [0.065, 7.262, 11.538], [2.296, 5.349, 11.407], [-7.194, 10.472, 11.434], [-6.009, 13.34, 11.361], [1.024, 2.596, 11.383], [-4.622, 5.796, 11.52], [-2.556, 7.828, 11.546], [-5.162, 8.385, 11.595], [-1.234, 4.576, 11.636], [-4.018, 11.16, 11.655], [-8.77, 12.155, 13.206], [3.792, 3.663, 13.201], [-2.854, 6.109, 13.566], [-2.336, 9.607, 13.568], [0.546, 4.883, 13.863], [-1.498, 2.891, 13.966], [-7.618, 8.87, 13.987], [-5.642, 10.894, 13.963], [-6.388, 13.744, 14.308], [1.346, 2.063, 14.288], [-0.302, 7.628, 14.527], [-4.828, 8.111, 14.564], [-1.664, 5.035, 16.006], [-7.786, 11.086, 15.938], [-3.432, 10.706, 16.034], [2.671, 4.685, 15.899], [-2.549, 7.864, 16.427], [-8.557, 13.914, 16.296], [-4.556, 5.854, 16.43], [-10.578, 11.916, 16.291], [-5.943, 9.204, 17.198], [0.236, 3.111, 16.996], [0.828, 6.56, 17.152], [-5.33, 12.64, 17.0], [-2.017, 5.329, 18.846], [-8.021, 11.362, 18.818], [-3.064, 10.398, 18.867], [2.935, 4.408, 18.782], [-4.198, 7.516, 18.843], [1.858, 1.477, 18.745], [-0.892, 8.219, 18.844], [-6.939, 14.291, 18.752], [-5.244, 12.608, 20.459], [0.784, 6.523, 20.494], [-5.845, 9.168, 20.59], [0.178, 3.111, 20.507], [-4.554, 5.86, 21.266], [-10.577, 11.9, 21.186], [-2.546, 7.868, 21.273], [-8.564, 13.892, 21.188], [-3.387, 10.72, 21.705], [2.642, 4.654, 21.658], [-7.742, 11.082, 21.699], [-1.706, 4.989, 21.697]]}}], "notes_on_the_results": {"notes": ["in all of its cells the two crystals have mixed, so the interface isn't abrupt: the barrier there is that of the mixed layer found, and not of the contact's own crystal and face, and the interface energy includes the heat of that reaction, as far as this thin cell and short search let it go", "the search could add or remove atoms at the chemical potentials given, as if from a reservoir, and the interface energy includes what that gained; had the two crystals been their only source, with pure elements left over, the same cells would give 0.39 J/m², or less if those elements reacted in turn"]}, "run_times": ["structure search with the learned potential PET-MAD, 2 runs (169 to 172 atoms): 517 to 632 s each on 16 vCPUs (AMD EPYC, Intel Xeon).", "r²SCAN relaxation in our DFT code (172 atoms): 198 s on 60 vCPUs (AMD EPYC).", "r²SCAN single point in our DFT code (172 atoms): 525 s on 60 vCPUs (AMD EPYC).", "r²SCAN relaxation in our DFT code (169 atoms): 751 s on 16 vCPUs (AMD EPYC).", "r²SCAN single point in our DFT code (169 atoms): 205 s on 60 vCPUs (AMD EPYC)."]}